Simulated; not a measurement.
{"formula": "BaVN2", "space_group": "Cmce", "property": "spin–orbit splittings at the band edges", "method": {"name": "r²SCAN with spin–orbit coupling", "program": "dft", "known_error": "In our tests on 11 semiconductors with no atom heavier than tellurium, r²SCAN's split-off energies were typically 5% under the measured ones (in Carrier and Wei, arXiv:cond-mat/0403409), while its gaps are usually too narrow, and its spin splittings have had only one test against measurement (Sakano et al., arXiv:1205.3005)."}, "notes": ["The bands, and so the gap, were made self-consistent with spin–orbit coupling, with no atom moved.", "The crystal has an inversion, which with time reversal keeps every level twofold, so no band's spins are split.", "Coordinates of k are in the reciprocal axes of the conventional cell."], "caution": "The crystal's structure or ground state is in some doubt; see the notes after the results.", "values": {"r²SCAN_gap_without_the_coupling_eV": 0.33, "r²SCAN_gap_with_the_coupling_eV": 0.33, "valence_top_at": "Γ", "conduction_bottom_at": "near k = (0.39, 0, 0.17)", "valence_spin_splitting_meV": 0, "valence_spin_splitting_coefficient_α_eV_Å": 0, "conduction_spin_splitting_meV": 0, "conduction_spin_splitting_coefficient_α_eV_Å": 0}, "structure": {"cell": {"a": 5.785, "b": 11.855, "c": 7.709}, "sites": [["Ba", "8f", 0, 0.1692, 0.0701], ["V", "8f", 0, 0.0549, 0.642], ["N", "8e", 0.25, 0.3838, 0.25], ["N", "8f", 0, 0.1032, 0.412]], "relaxed_in": "r²SCAN", "starting_structure": "a calculated one from the Materials Project"}, "ground_state": {"method": "r²SCAN", "program": "dft", "energy_above_hull_meV_per_atom": 25, "magnetic_order": "none"}, "notes_on_the_results": {"notes": ["Without the coupling, neither edge is a threefold level that lies clear of the other bands, so no split-off energy is given.", "The remaining notes are on the crystal's structure and ground state.", "In r²SCAN, a gap as narrow as this crystal's is often half the real one, or less."]}, "run_times": {"this_property": ["r²SCAN+SOC single point with band energies (16 atoms, 72 k-points, with a search for the band edges over many further k-points): 20 s on 16 vCPUs (AMD EPYC)."]}}